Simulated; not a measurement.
{"formula": "Cu3Sn", "space_group": "Pmmn", "property": "Bader charges", "method": {"name": "r²SCAN, with Bader's analysis of the density", "program": "our DFT code", "known_error": "In our tests on over 100 crystals, our DFT code's and VASP's mean charges of an element differed by 0.01 e in the median, and by about 0.3 e at most, in perchlorates, where our DFT code's match a calculation with all the electrons."}, "notes": ["A Bader charge is not an oxidation state: in a salt it's usually smaller, and in an alloy it also counts how the atoms share the space.", "Our own script averages the atoms' charges, and gives any maximum of the density on a bond between two like atoms of a non-metal or metalloid to those atoms.", "Electrons between the atoms, as in an electride, count as an atom's unless the density has a maximum there.", "The values leave out spin–orbit coupling.", "The remaining notes are on the crystal's structure and ground state.", "r²SCAN puts grey tin, the reference for Sn, about 0.1 eV per atom too far below white tin, the metal (against the real difference in Mehl et al., arXiv:2010.07168). So a metal's formation energy can be about 0.1 eV too high for each Sn atom, as our fit to measured intermetallics also finds, with a wide scatter. That changes its energy above the hull only where elemental Sn is a competing phase."], "caution": "The crystal's structure or ground state is in some doubt; see the notes after the results.", "structure": {"origin_choice": 2, "cell": {"a": 4.264, "b": 5.482, "c": 4.8}, "sites": [["Cu", "2a", 0.25, 0.25, 0.2022], ["Cu", "4e", 0.25, 0.5035, 0.6549], ["Sn", "2b", 0.25, 0.75, 0.1573]], "relaxed_in": "r²SCAN", "starting_structure": "a calculated one from the Materials Project"}, "values": {"mean_charges_e": {"Cu": -0.08, "Sn": 0.23}, "mean_basin_volumes_Å3": {"Cu": 12.7, "Sn": 18.2}}, "ground_state": {"method": "r²SCAN", "program": "our DFT code", "energy_above_hull_meV_per_atom": 32, "magnetic_order": "none"}, "notes_on_the_results": {"notes": ["The remaining notes are on the crystal's structure and ground state.", "Another structure of this formula, one from the Materials Project in space group P6_3/mmc, lies 5 meV per atom below the crystal."]}, "run_times": {"this_property": ["Our DFT code, r²SCAN single point with Bader charges (8 atoms, 784 k-points): 25 s on 4 vCPUs (AMD EPYC)."]}}